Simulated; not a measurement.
{"formula": "La3SeI7", "space_group": "P3m1", "property": "electric field gradients and quadrupole couplings", "method": {"name": "r²SCAN+rVV10", "program": "dft", "known_error": "In our tests on 74 crystals, 83 quadrupole couplings of various elements lay typically 10% from the measured ones, and within 25% four times in five, though small ones can be far off."}, "notes": ["The gradients are for atoms at rest. Vzz is the tensor's principal value of largest size. A coupling is the size of eQVzz/h, for the isotope's tabulated quadrupole moment Q (Stone, IAEA, INDC(NDS)-0833, 2021). A site's number counts its element's sites in the structure's order.", "Spin–orbit coupling is left out, which can move the gradients at and beside I. In our tests it moved some heavy elements' by next to nothing, and Bi's in Bi₂Se₃ by over half.", "The remaining notes are on the crystal's structure and ground state.", "The gap of a halide in r²SCAN+rVV10 is typically 25 to 35% too narrow, by our tests.", "With spin–orbit coupling a gap in r²SCAN+rVV10 is usually too narrow, so it needn't be nearer the real one than the gap without."], "values": {"sites": {"La": {"Vzz_1e21_V_per_m2": 3.38, "asymmetry": 0.78, "isotope": "139La", "quadrupole_coupling_size_MHz": 16.9, "highest_NQR_line_MHz": 3.38}, "Se": {"Vzz_1e21_V_per_m2": 1.89, "asymmetry": 0.0}, "I1": {"Vzz_1e21_V_per_m2": -2.89, "asymmetry": 0.0, "Vzz_axis": "along c", "isotope": "127I", "quadrupole_coupling_size_MHz": 48.0, "highest_NQR_line_MHz": 14.4}, "I2": {"Vzz_1e21_V_per_m2": -12.5, "asymmetry": 0.15, "Vzz_axis": "at 90° to its shortest bond (to La)", "isotope": "127I", "quadrupole_coupling_size_MHz": 209, "highest_NQR_line_MHz": 62.3}, "I3": {"Vzz_1e21_V_per_m2": -12.9, "asymmetry": 0.25, "Vzz_axis": "at 88° to its shortest bond (to La)", "isotope": "127I", "quadrupole_coupling_size_MHz": 215, "highest_NQR_line_MHz": 63.7}}}, "structure": {"cell": {"a": 9.101, "c": 6.88}, "sites": [["La", "3d", 0.1597, 0.8403, 0], ["Se", "1a", 0, 0, 0.2057], ["I", "1b", "1/3", "2/3", 0.7282], ["I", "3d", 0.5004, 0.4996, 0.2474], ["I", "3d", 0.834, 0.166, 0.7275]], "relaxed_in": "r²SCAN+rVV10", "starting_structure": "a calculated one from the Alexandria database"}, "ground_state": {"method": "r²SCAN+rVV10", "program": "dft", "energy_above_hull_meV_per_atom": 94, "magnetic_order": "none"}, "notes_on_the_results": {"notes": ["By Löwdin's projections, I1's p orbital along the axis of Vzz holds 1.78 electrons, and the two across it 1.76 each on average; I2's p orbital along the axis of Vzz holds 1.85 electrons, and the two across it 1.73 each on average; I3's p orbital along the axis of Vzz holds 1.85 electrons, and the two across it 1.73 each on average. These counts move charge from anions to cations, so they compare only between sites with like neighbours, and to about 0.03 electron. In our tests an imbalance of under 0.2 electron followed the gradient poorly."]}, "run_times": {"this_property": ["r²SCAN+rVV10 single point with electric field gradients (11 atoms, 96 k-points): 82 s on 4 vCPUs (Intel Xeon).", "r²SCAN+rVV10 single point (11 atoms, 96 k-points): 1.8 min on 4 vCPUs (Intel Xeon).", "Together these used 12 vCPU-minutes."]}}